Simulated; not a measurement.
{"formula": "Li7OF5", "space_group": "Cmcm", "property": "spin–orbit splittings at the band edges", "method": {"name": "r²SCAN with spin–orbit coupling", "program": "dft", "known_error": "In our tests on 11 semiconductors with no atom heavier than tellurium, r²SCAN's split-off energies were typically 5% under the measured ones (in Carrier and Wei, arXiv:cond-mat/0403409), while its gaps are usually too narrow, and its spin splittings have had only one test against measurement (Sakano et al., arXiv:1205.3005)."}, "notes": ["The bands, and so the gap, were made self-consistent with spin–orbit coupling, with no atom moved.", "The crystal has an inversion, which with time reversal keeps every level twofold, so no band's spins are split.", "Coordinates of k are in the reciprocal axes of the conventional cell.", "The remaining notes are on the crystal's structure and ground state.", "The gap in r²SCAN is typically 20 to 30% too narrow, by our tests."], "values": {"r²SCAN_gap_without_the_coupling_eV": 5.15, "r²SCAN_gap_with_the_coupling_eV": 5.15, "valence_top_at": "zone-boundary point k = (0, 1, 0)", "conduction_bottom_at": "Γ", "valence_spin_splitting_meV": 0, "valence_spin_splitting_coefficient_α_eV_Å": 0, "conduction_spin_splitting_meV": 0, "conduction_spin_splitting_coefficient_α_eV_Å": 0}, "structure": {"cell": {"a": 2.81, "b": 9.359, "c": 16.08}, "sites": [["Li", "4c", 0, 0.4279, 0.25], ["Li", "8f", 0, 0.0911, 0.6148], ["Li", "8f", 0, 0.199, 0.1823], ["Li", "8f", 0, 0.3659, 0.5372], ["O", "4c", 0, 0.798, 0.25], ["F", "4a", 0, 0, 0], ["F", "8f", 0, 0.2736, 0.0742], ["F", "8f", 0, 0.459, 0.6504]], "relaxed_in": "r²SCAN", "starting_structure": "a calculated one from the Alexandria database"}, "ground_state": {"method": "r²SCAN", "program": "dft", "energy_above_hull_meV_per_atom": 52, "magnetic_order": "none"}, "notes_on_the_results": {"notes": ["Without the coupling, neither edge is a threefold level that lies clear of the other bands, so no split-off energy is given."]}, "run_times": {"this_property": ["r²SCAN+SOC single point with band energies (26 atoms, 48 k-points, with a search for the band edges over many further k-points): 6 s on 16 vCPUs (AMD EPYC)."]}}